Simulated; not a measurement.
{"material": "amorphous Ti₀.₉Ta₀.₁O₂.₀₅ on GaN", "family": "amorphous insulators on GaN and silicon carbide", "design": {"channel": "GaN", "host": "Ti", "guest": "Ta", "share": 0.1, "nitrogen": 0}, "what": "one cell of amorphous Ti₀.₉Ta₀.₁O₂.₀₅", "formula": "Ta4Ti31O72", "method": "Quenched from the melt with the learned potential PET-MAD, which also gave the vibrations, and relaxed with its cell in r²SCAN (our DFT code). The gap with vibrations is from one snapshot, so its difference from the gap at rest is noisy. A gap is at Γ. It passes over one filled level for every 20 anions, and up to as many empty ones that are spread over fewer than ten atoms. The number of empty levels that are passed over is 0 in r²SCAN, 0 in HSE06, and in dielectric-dependent PBE0 0 at rest and 3 in the snapshot. So those four gaps may not all end on the same level. With no empty level passed over in each, and the same filled ones, the gaps would be 3.57, 4.79, 5.48 and 4.83 eV. Our DFT code is version 0.2.0, and VASP is version 6.6.1, in our patched build r10. PET-MAD gives forces in two ways, as the gradient of its energy and by a quicker direct prediction, which needn't agree with it. This cell was quenched with the gradient, and the glasses in the method's own check against measurements with the direct forces. The optical permittivity is from r²SCAN in VASP.", "check_against_measurements": {"summary": "Barriers for holes were compared with 18 photoemission values from three groups, mostly of simple oxides on GaN. A change of insulator within one group's values was 0.63 eV off, against 1.03 eV for predicting no change, but among the metal oxides alone it was hardly better than predicting no change. Barriers for electrons failed the same check (1.6 eV off, no better than no change), and oxynitrides, the interface's own dipole and the other properties are unchecked.", "properties": {"barrier for holes": {"bar": "missed, with an error in a change of 0.63 eV, where 0.5 was allowed and predicting no change gives 1.03", "least_change_taken_as_resolved": "0.65 eV"}}, "failed": {"barrier for electrons": "an error in a change of 1.63 eV, against a bar of 0.50 and 1.60 for predicting no change"}}, "known_limit": "Against 12 measured cases on GaN and SiC, ten of this method's conduction edges were within about 0.8 eV, as often high as low. MgO's was about 3 eV too low, and that of an oxide of Al and Ti 1.5 eV too high. So a change in the barrier for electrons between insulators was no better than predicting none.", "caveats": ["By our own rule, a cell is partly crystallised if its cations' strongest Bragg peak is over half a perfect crystal's. Glassy ones have 0.15 to 0.4 of it, and some lie between.", "The hybrid's gaps of these glasses can miss those of real films by about 2 eV either way. Silica's is 9.9 eV against a measured 8.9 (Afanas'ev and Stesmans, 2000), and MgO's barriers on GaN are 2.3 eV for holes and 0.1 for electrons, against a measured 1.2 and 2.8 (Supardan and colleagues, 2019)."], "quench_ps": 14.4, "partly_crystallised": false, "density_g_cm3": 3.521, "optical_permittivity_zz": 4.127, "gap_ev": {"r2scan": 3.572, "hse06": 4.788, "dielectric_dependent_pbe0": 5.481, "dielectric_dependent_pbe0_with_vibrations": 5.18}, "cations": {"Ta": {"anions_around": 5.5, "median_bond_angstrom": 1.94}, "Ti": {"anions_around": 5.032, "median_bond_angstrom": 1.877}}, "largest_force_left_ev_angstrom": 0.043, "structure_from_learned_potential": {"lattice_angstrom": [[11.669, 0.0, 0.0], [0.0, 11.669, 0.0], [0.0, 0.0, 11.669]], "sites_fractional": [["O", 0.4116, 0.6107, 0.6017], ["Ti", 0.5555, 0.9707, 0.5017], ["O", 0.5751, 0.9084, 0.0218], ["O", 0.705, 0.2513, 0.5071], ["Ti", 0.002, 0.9074, 0.1837], ["Ti", 0.0541, 0.2925, 0.975], ["Ti", 0.8261, 0.4076, 0.2215], ["Ti", 0.6485, 0.2065, 0.1291], ["Ti", 0.8481, 0.6728, 0.2324], ["Ti", 0.4313, 0.9066, 0.7232], ["O", 0.783, 0.677, 0.3738], ["O", 0.98, 0.5166, 0.7632], ["O", 0.4517, 0.6345, 0.3813], ["O", 0.288, 0.8619, 0.3277], ["O", 0.8041, 0.542, 0.1378], ["O", 0.6833, 0.0165, 0.416], ["O", 0.1515, 0.6015, 0.9999], ["Ti", 0.6785, 0.4898, 0.0146], ["O", 0.918, 0.1848, 0.4437], ["O", 0.65, 0.5887, 0.527], ["O", 0.3523, 0.7672, 0.7637], ["O", 0.1041, 0.1962, 0.8341], ["O", 0.4897, 0.9966, 0.8302], ["Ti", 0.7791, 0.5344, 0.4459], ["O", 0.3201, 0.6729, 0.1774], ["O", 0.2677, 0.0805, 0.4253], ["O", 0.1475, 0.2805, 0.0928], ["O", 0.3506, 0.0614, 0.2186], ["O", 0.1431, 0.9589, 0.1404], ["O", 0.7645, 0.2029, 0.2687], ["O", 0.3828, 0.5339, 0.8445], ["O", 0.9081, 0.024, 0.2258], ["Ti", 0.0424, 0.5284, 0.9118], ["Ti", 0.2116, 0.9978, 0.2748], ["Ti", 0.4124, 0.4112, 0.9345], ["O", 0.9799, 0.7535, 0.2106], ["O", 0.5395, 0.8124, 0.6329], ["O", 0.7591, 0.5224, 0.8876], ["O", 0.9359, 0.921, 0.0231], ["Ti", 0.6553, 0.1648, 0.388], ["O", 0.081, 0.0565, 0.6232], ["Ti", 0.2413, 0.5548, 0.1156], ["O", 0.8392, 0.1624, 0.6804], ["O", 0.0997, 0.1515, 0.2841], ["O", 0.9261, 0.5278, 0.3188], ["O", 0.8632, 0.4318, 0.5453], ["O", 0.1395, 0.3998, 0.8828], ["Ti", 0.0765, 0.53, 0.3763], ["Ta", 0.2466, 0.0471, 0.5849], ["O", 0.107, 0.3752, 0.4023], ["O", 0.1963, 0.8609, 0.5633], ["Ti", 0.759, 0.0276, 0.7037], ["Ti", 0.0393, 0.4495, 0.639], ["O", 0.5637, 0.402, 0.9529], ["O", 0.4068, 0.984, 0.5821], ["Ti", 0.9275, 0.1635, 0.291], ["Ti", 0.8569, 0.0533, 0.9723], ["O", 0.5379, 0.17, 0.0257], ["Ti", 0.8079, 0.6605, 0.8366], ["O", 0.265, 0.1905, 0.649], ["O", 0.8269, 0.9215, 0.6154], ["Ti", 0.9104, 0.7934, 0.6126], ["Ti", 0.6365, 0.767, 0.0611], ["O", 0.2733, 0.9631, 0.7368], ["O", 0.7273, 0.4338, 0.3416], ["O", 0.9684, 0.4264, 0.0005], ["Ti", 0.1882, 0.8195, 0.7321], ["Ti", 0.2209, 0.3, 0.7632], ["O", 0.0778, 0.9229, 0.3403], ["O", 0.9872, 0.7691, 0.4824], ["Ta", 0.5256, 0.6884, 0.5212], ["O", 0.7291, 0.084, 0.0666], ["O", 0.6242, 0.0274, 0.6368], ["O", 0.0192, 0.8279, 0.721], ["Ti", 0.1309, 0.8016, 0.4289], ["Ti", 0.0036, 0.1355, 0.7263], ["O", 0.9371, 0.0119, 0.823], ["Ta", 0.1514, 0.3066, 0.2601], ["Ti", 0.8545, 0.2713, 0.5542], ["Ti", 0.5858, 0.0376, 0.95], ["O", 0.1455, 0.8492, 0.8894], ["O", 0.5954, 0.6136, 0.0484], ["O", 0.1671, 0.6622, 0.3716], ["O", 0.7193, 0.3491, 0.1067], ["Ti", 0.9986, 0.8524, 0.8846], ["O", 0.7592, 0.7729, 0.1509], ["O", 0.5148, 0.8328, 0.4215], ["Ti", 0.399, 0.1595, 0.3204], ["O", 0.5, 0.1148, 0.4413], ["O", 0.7181, 0.7576, 0.9094], ["O", 0.3486, 0.2971, 0.8467], ["O", 0.1746, 0.6602, 0.7251], ["Ta", 0.4093, 0.7558, 0.2831], ["O", 0.0512, 0.5543, 0.5286], ["O", 0.9511, 0.6959, 0.9047], ["O", 0.3421, 0.4477, 0.0682], ["O", 0.0033, 0.2878, 0.6495], ["O", 0.1514, 0.4796, 0.2222], ["O", 0.5259, 0.7863, 0.1873], ["O", 0.9319, 0.1831, 0.9866], ["Ti", 0.3211, 0.6121, 0.7291], ["O", 0.5478, 0.2054, 0.258], ["O", 0.3061, 0.2847, 0.2968], ["O", 0.9567, 0.3119, 0.2277], ["O", 0.8191, 0.6881, 0.6804], ["O", 0.7251, 0.035, 0.8613], ["O", 0.1991, 0.4276, 0.6735]]}, "structure_after_r2scan": {"lattice_angstrom": [[11.6, 0.186, -0.021], [0.186, 11.566, -0.229], [-0.021, -0.229, 11.817]], "sites_fractional": [["O", 0.4296, 0.6143, 0.6058], ["Ti", 0.5574, 0.9706, 0.5014], ["O", 0.5702, 0.9131, 0.0206], ["O", 0.6984, 0.2491, 0.51], ["Ti", 0.9998, 0.9003, 0.1825], ["Ti", 0.0555, 0.2913, 0.9723], ["Ti", 0.8208, 0.4048, 0.2242], ["Ti", 0.6458, 0.2083, 0.1354], ["Ti", 0.8409, 0.674, 0.234], ["Ti", 0.4365, 0.9237, 0.7202], ["O", 0.7778, 0.6824, 0.373], ["O", 0.9815, 0.5178, 0.7678], ["O", 0.4627, 0.6307, 0.3805], ["O", 0.2863, 0.8555, 0.3282], ["O", 0.7998, 0.5391, 0.1417], ["O", 0.6863, 0.013, 0.4192], ["O", 0.1508, 0.6023, 0.0079], ["Ti", 0.6815, 0.4881, 0.0109], ["O", 0.9185, 0.1799, 0.4457], ["O", 0.6636, 0.5943, 0.5306], ["O", 0.3697, 0.7857, 0.7715], ["O", 0.1055, 0.1962, 0.8315], ["O", 0.4895, 0.014, 0.8314], ["Ti", 0.79, 0.5366, 0.4448], ["O", 0.3234, 0.6584, 0.185], ["O", 0.2638, 0.0803, 0.4212], ["O", 0.1467, 0.2734, 0.0905], ["O", 0.3516, 0.0489, 0.2204], ["O", 0.1426, 0.9444, 0.1399], ["O", 0.7624, 0.2066, 0.2731], ["O", 0.3895, 0.5448, 0.8522], ["O", 0.9041, 0.0207, 0.2261], ["Ti", 0.0441, 0.5286, 0.917], ["Ti", 0.209, 0.9927, 0.2719], ["Ti", 0.4178, 0.4132, 0.9269], ["O", 0.9761, 0.7485, 0.2122], ["O", 0.5451, 0.8235, 0.6258], ["O", 0.7683, 0.5204, 0.8903], ["O", 0.9381, 0.9235, 0.0208], ["Ti", 0.653, 0.1613, 0.3899], ["O", 0.076, 0.0544, 0.6219], ["Ti", 0.2404, 0.5454, 0.1185], ["O", 0.834, 0.1567, 0.6803], ["O", 0.0985, 0.147, 0.2783], ["O", 0.9223, 0.5264, 0.321], ["O", 0.8615, 0.4255, 0.5457], ["O", 0.1433, 0.3992, 0.8861], ["Ti", 0.0729, 0.5299, 0.383], ["Ta", 0.2427, 0.0459, 0.5762], ["O", 0.1054, 0.3746, 0.4012], ["O", 0.1985, 0.8629, 0.56], ["Ti", 0.7501, 0.0285, 0.7066], ["Ti", 0.026, 0.4474, 0.6379], ["O", 0.5712, 0.3989, 0.9426], ["O", 0.4048, 0.9893, 0.5774], ["Ti", 0.9262, 0.1608, 0.2936], ["Ti", 0.8576, 0.0563, 0.9696], ["O", 0.5334, 0.1769, 0.0323], ["Ti", 0.8119, 0.6583, 0.838], ["O", 0.2595, 0.19, 0.6435], ["O", 0.8183, 0.9123, 0.6241], ["Ti", 0.9128, 0.7877, 0.6149], ["Ti", 0.6323, 0.7695, 0.0586], ["O", 0.2737, 0.9711, 0.732], ["O", 0.7266, 0.4361, 0.3466], ["O", 0.9702, 0.4289, 0.0017], ["Ti", 0.1943, 0.828, 0.7298], ["Ti", 0.2187, 0.3002, 0.7603], ["O", 0.0763, 0.922, 0.3374], ["O", 0.9848, 0.7768, 0.4801], ["Ta", 0.5342, 0.6905, 0.518], ["O", 0.7292, 0.086, 0.0677], ["O", 0.6149, 0.0359, 0.6399], ["O", 0.0253, 0.8259, 0.719], ["Ti", 0.1288, 0.8023, 0.4283], ["Ti", 0.9996, 0.1342, 0.728], ["O", 0.9397, 0.0106, 0.8252], ["Ta", 0.148, 0.3035, 0.2561], ["Ti", 0.8489, 0.2659, 0.5574], ["Ti", 0.5845, 0.0432, 0.9541], ["O", 0.1517, 0.8532, 0.8853], ["O", 0.5939, 0.6144, 0.0418], ["O", 0.1679, 0.6564, 0.3797], ["O", 0.7132, 0.3498, 0.11], ["Ti", 0.0029, 0.8537, 0.8823], ["O", 0.7537, 0.7752, 0.1505], ["O", 0.5159, 0.8332, 0.4185], ["Ti", 0.3973, 0.1532, 0.3198], ["O", 0.499, 0.114, 0.4408], ["O", 0.7174, 0.7581, 0.9092], ["O", 0.356, 0.3046, 0.8306], ["O", 0.1993, 0.6671, 0.7133], ["Ta", 0.4124, 0.7506, 0.2841], ["O", 0.0312, 0.5581, 0.5304], ["O", 0.9549, 0.6997, 0.9047], ["O", 0.3422, 0.4381, 0.0609], ["O", 0.9901, 0.2849, 0.6561], ["O", 0.148, 0.4745, 0.2219], ["O", 0.5189, 0.7879, 0.1826], ["O", 0.9299, 0.1879, 0.9829], ["Ti", 0.3482, 0.6329, 0.7371], ["O", 0.5453, 0.2, 0.2617], ["O", 0.3038, 0.2805, 0.2927], ["O", 0.9538, 0.3082, 0.2294], ["O", 0.827, 0.6836, 0.684], ["O", 0.724, 0.0377, 0.8633], ["O", 0.1812, 0.4169, 0.668]]}, "run_times": ["r²SCAN and HSE06 on the channel's crystal in our DFT code (4 atoms): 11 s on 16 vCPUs (Intel Xeon).", "melt and quench of the insulator on the channel with PET-MAD, 10 runs (287 atoms): 1,378 to 2,282 s each on 16 vCPUs (AMD EPYC).", "r²SCAN relaxation of the stack in our DFT code, 10 runs (377 atoms): 368 to 902 s each on 16 vCPUs (AMD EPYC, Intel Xeon).", "melt, quench and vibrations of the glass with PET-MAD, on its energy's gradient, 6 runs (107 atoms): 3,656 to 4,447 s each on 4 vCPUs (AMD EPYC).", "r²SCAN relaxation of the glass in our DFT code, 6 runs (107 atoms): 217 to 1,549 s each on 16 vCPUs (AMD EPYC, Intel Xeon).", "levels of the glass in our DFT code, once with HSE06 and twice with dielectric-dependent PBE0, 6 runs (107 atoms): 373 to 1,463 s each on 16 vCPUs (AMD EPYC, Intel Xeon)."]}